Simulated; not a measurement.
{"material": "amorphous Zn₅₉In₄₁ oxide", "family": "amorphous oxide semiconductors", "design": {"base": "In", "second": "Zn", "second_percent": 59, "third": null, "third_percent": 0, "fourth": null, "fourth_percent": 0}, "nominal_atomic_percent": {"In": 18.59, "O": 54.65, "Zn": 26.76}, "method": "One cell of this glass, which learned potentials quenched from the melt and DFT then relaxed. One cell's values scatter about the glass's. Springs kept the hot anions from pairing. So fast a quench leaves more disorder than a real glass has, and the composition may really crystallise or unmix. VASP then calculated the cells in r²SCAN+rVV10 at one k-point, without spin. A cell counts as relaxed if no force is over 0.15 eV/Å. A learned potential proposes how the ions follow a strain or a field, and directions in which it slides are pinned. That can leave one cell's modulus a fifth too high. The moduli are Voigt's averages, an upper bound. Neighbours are counted within 1.32 times the cation's usual distance to its three nearest anions, and their means are over the cations. The mean bond length averages each kind of bond's median. The formation energy is from the elements' crystals and molecules, whose runs had their own cutoff and k-meshes, with no correction. The electrons' responses are plain r²SCAN's. The spectrum is of independent electrons on a finer mesh, with the empty bands raised by HSE06's shift. Tauc's line is fitted where α is 30,000 to 200,000 per cm, and no gap is given where it ends well below the cells' lowest transitions. The index is at 633 nm, from ε∞ in a finite field, with that spectrum's dispersion.", "check_against_measurements": {"summary": "Against measurements on dense films and bulk glasses of oxides and oxynitrides, this method's mean error, and its root-mean-square error in a change, were: density 1% low and 5% (45 cases); Young's modulus 18% low and 21% (29 cases); index 1% high and 3% (34 cases); dielectric constant κ 3% low and 37% (76 cases); Tauc gap 13% low and 23% (31 cases, and 1 with no value). Over amorphous materials of all sorts, they were 1% high and 2% for 50 bond lengths, and 1% high and 13% for 53 coordination numbers. No formation energy or thermal conductivity was compared.", "properties": {"density": {"bar": "met", "least_change_taken_as_resolved": "12%"}, "Young's modulus": {"bar": "missed, with an error in a change of 21% (23% among films), against a bar of 11% and 64% for predicting no change", "least_change_taken_as_resolved": "26%"}, "refractive index": {"bar": "missed, with an error in a change of 4.1% among films, against a bar of 3.5% and 19% for predicting no change", "least_change_taken_as_resolved": "7%"}, "dielectric constant κ": {"bar": "missed, with an error in a change of 37% (45% among films), against a bar of 15% and 90% for predicting no change", "least_change_taken_as_resolved": "57%"}, "mean bond length": {"bar": "missed, with an error in a change of 2.7% among films, against a bar of 2% and 22% for predicting no change", "least_change_taken_as_resolved": "4%"}, "mean coordination number": {"bar": "missed, with an error in a change of 13% (15% among films), against a bar of 10% and 69% for predicting no change", "least_change_taken_as_resolved": "17%"}}}, "atoms_in_the_cell": {"In": 18, "O": 53, "Zn": 26}, "density_g_per_cm3": 6.122, "youngs_modulus_gpa": 99.492, "mean_coordination": 4.614, "mean_bond_length_angstrom": 2.059, "formation_energy_ev_per_atom": -1.635, "bulk_modulus_gpa": 111.618, "shear_modulus_gpa": 36.81, "failures": [], "structure_from_the_learned_potential": {"cubic_cell_side_angstrom": 10.796, "positions_angstrom": {"In": [[5.937, 1.683, 8.356], [6.421, 4.674, 9.267], [0.636, 2.367, 10.777], [0.276, 9.397, 6.656], [9.528, 3.474, 3.152], [3.211, 1.193, 6.003], [7.298, 5.376, 3.591], [4.264, 10.482, 3.475], [7.416, 7.396, 0.658], [4.073, 7.698, 10.01], [3.288, 10.421, 8.725], [6.75, 2.122, 1.407], [0.238, 8.788, 10.021], [2.504, 7.162, 7.019], [4.559, 5.383, 1.408], [1.529, 5.418, 10.433], [8.029, 7.031, 6.512], [8.526, 3.893, 6.666]], "O": [[2.576, 9.27, 10.308], [9.939, 0.295, 6.576], [7.069, 2.782, 10.118], [2.323, 0.355, 4.31], [4.779, 9.049, 4.825], [6.307, 6.281, 1.991], [2.158, 5.549, 8.42], [7.957, 5.652, 10.306], [10.691, 4.257, 9.894], [5.12, 0.643, 1.816], [0.028, 2.285, 4.209], [4.976, 3.568, 8.052], [9.586, 8.114, 5.557], [9.482, 5.853, 7.564], [3.954, 8.429, 8.024], [1.635, 8.361, 5.483], [2.612, 3.418, 4.043], [2.547, 3.43, 10.343], [9.72, 2.664, 1.198], [8.91, 4.738, 4.812], [5.003, 5.837, 10.151], [5.706, 4.359, 4.549], [7.072, 8.773, 7.194], [0.683, 7.309, 3.098], [5.936, 8.671, 10.492], [0.734, 8.075, 8.177], [7.047, 7.203, 4.651], [2.903, 6.578, 0.668], [9.057, 5.275, 2.136], [4.573, 0.884, 9.935], [7.478, 0.267, 8.661], [4.058, 6.172, 5.998], [0.089, 10.132, 0.682], [8.798, 8.313, 9.895], [4.702, 0.292, 7.235], [10.467, 1.203, 9.407], [7.288, 2.19, 6.648], [7.772, 0.326, 0.766], [1.213, 5.484, 5.736], [2.291, 2.768, 6.952], [8.56, 8.326, 2.148], [7.813, 10.753, 4.79], [1.786, 0.108, 7.393], [2.033, 1.45, 1.356], [10.461, 3.26, 7.006], [4.854, 1.459, 4.592], [0.021, 6.846, 0.078], [6.958, 5.273, 7.281], [4.881, 3.337, 1.646], [10.24, 10.102, 3.46], [2.812, 9.274, 2.472], [7.542, 2.701, 3.21], [3.789, 6.244, 3.229]], "Zn": [[8.666, 1.123, 9.987], [0.335, 1.539, 7.631], [9.275, 10.17, 1.723], [2.452, 7.377, 2.415], [5.285, 9.238, 6.626], [7.333, 9.169, 9.045], [9.121, 4.329, 0.335], [5.289, 4.693, 6.388], [3.074, 3.73, 8.44], [6.791, 1.687, 4.768], [2.888, 5.261, 4.641], [1.243, 9.432, 3.789], [4.526, 3.143, 3.631], [0.41, 4.955, 7.67], [5.819, 10.477, 0.327], [1.048, 3.454, 5.517], [0.182, 6.885, 4.911], [1.7, 1.862, 3.222], [9.466, 6.502, 9.346], [9.729, 0.69, 4.646], [7.981, 0.018, 6.762], [8.387, 8.9, 4.112], [3.754, 2.081, 0.553], [1.957, 10.301, 1.109], [10.045, 6.985, 1.937], [5.041, 7.188, 4.479]]}}, "structure_relaxed_by_dft": {"cubic_cell_side_angstrom": 10.777, "positions_angstrom": {"In": [[5.926, 1.673, 8.348], [6.426, 4.663, 9.267], [0.639, 2.337, 10.756], [0.263, 9.385, 6.616], [9.544, 3.489, 3.16], [3.213, 1.203, 5.99], [7.276, 5.321, 3.591], [4.265, 10.471, 3.472], [7.397, 7.377, 0.665], [4.04, 7.674, 9.98], [3.265, 10.41, 8.699], [6.739, 2.114, 1.431], [0.215, 8.796, 9.994], [2.494, 7.148, 7.002], [4.549, 5.373, 1.405], [1.518, 5.393, 10.436], [8.021, 6.998, 6.501], [8.544, 3.886, 6.69]], "O": [[2.556, 9.25, 10.273], [9.862, 0.26, 6.567], [7.091, 2.764, 10.121], [2.319, 0.359, 4.303], [4.798, 9.033, 4.802], [6.312, 6.232, 1.984], [2.173, 5.574, 8.437], [7.952, 5.637, 10.295], [10.667, 4.226, 9.876], [5.114, 0.648, 1.817], [0.013, 2.264, 4.227], [4.999, 3.557, 8.079], [9.562, 8.096, 5.552], [9.491, 5.822, 7.556], [3.939, 8.424, 8.001], [1.652, 8.368, 5.478], [2.532, 3.486, 3.851], [2.536, 3.408, 10.3], [9.747, 2.66, 1.228], [8.907, 4.731, 4.831], [5.011, 5.84, 10.136], [5.678, 4.317, 4.552], [7.066, 8.75, 7.175], [0.689, 7.303, 3.1], [5.904, 8.641, 10.486], [0.732, 8.093, 8.152], [7.046, 7.162, 4.638], [2.89, 6.558, 0.675], [9.06, 5.278, 2.146], [4.563, 0.875, 9.911], [7.438, 0.252, 8.651], [4.059, 6.156, 6.006], [0.099, 10.096, 0.716], [8.777, 8.293, 9.882], [4.693, 0.292, 7.216], [10.419, 1.147, 9.427], [7.292, 2.194, 6.648], [7.749, 0.326, 0.796], [1.21, 5.489, 5.732], [2.503, 2.955, 6.756], [8.533, 8.317, 2.145], [7.76, 10.746, 4.753], [1.76, 0.208, 7.385], [2.037, 1.433, 1.334], [10.495, 3.232, 7.003], [4.838, 1.477, 4.564], [0.031, 6.845, 0.07], [6.95, 5.267, 7.278], [4.89, 3.333, 1.62], [10.224, 10.081, 3.478], [2.84, 9.251, 2.467], [7.545, 2.751, 3.209], [3.804, 6.229, 3.231]], "Zn": [[8.608, 1.133, 9.984], [0.217, 1.493, 7.637], [9.259, 10.167, 1.741], [2.463, 7.357, 2.424], [5.267, 9.211, 6.615], [7.299, 9.142, 9.04], [9.111, 4.315, 0.35], [5.271, 4.656, 6.395], [3.086, 3.746, 8.416], [6.763, 1.742, 4.77], [2.892, 5.244, 4.645], [1.247, 9.408, 3.769], [4.46, 3.148, 3.603], [0.449, 4.939, 7.659], [5.798, 10.444, 0.335], [1.064, 3.452, 5.48], [0.163, 6.867, 4.898], [1.659, 1.832, 3.193], [9.463, 6.476, 9.336], [9.658, 0.697, 4.633], [7.913, 10.743, 6.736], [8.34, 8.868, 4.099], [3.758, 2.075, 0.544], [1.975, 10.267, 1.108], [10.035, 7.0, 1.927], [5.048, 7.162, 4.484]]}}, "run_times": ["melt and quench on the learned potential PET-MAD-S 1.6 (with VASP's single points, to correct its pressure), 6 runs (97 atoms): 2,494 to 6,010 s each on 16 vCPUs (AMD EPYC).", "r²SCAN+rVV10 relaxation in VASP, 6 runs (97 atoms): 1,495 to 5,202 s each on 16 vCPUs (AMD EPYC).", "r²SCAN response to a field in VASP, 4 runs (97 atoms): 2,627 to 3,800 s each on 16 vCPUs (AMD EPYC).", "r²SCAN response to a field in VASP (again, by damped steps, as the Born charges had missed their sum rule) (97 atoms): 6,763 s on 16 vCPUs (AMD EPYC).", "r²SCAN+rVV10 force constants in VASP, 4 runs (97 atoms): 1,384 to 1,816 s each on 16 vCPUs (AMD EPYC, Intel Xeon).", "r²SCAN+rVV10 elastic constants in VASP, 6 runs (97 atoms): 2,250 to 4,352 s each on 16 vCPUs (AMD EPYC, Intel Xeon).", "HSE06 levels in VASP, 4 runs (97 atoms): 227 to 464 s each on 16 vCPUs (AMD EPYC, Intel Xeon).", "r²SCAN optical spectrum in VASP, 4 runs (97 atoms): 1,301 to 2,411 s each on 16 vCPUs (AMD EPYC, Intel Xeon)."]}